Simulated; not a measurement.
{"formula": "LaCu2AlSn", "space_group": "P4/nmm", "property": "plasma frequency and Fermi velocity", "method": {"name": "r²SCAN", "program": "The DFT code and BoltzTraP2 26.3.1", "known_error": "In our tests on 28 metals, its plasma frequencies missed the measured ones by 13% in the median and were mostly too high, most of all in the magnets Fe and FeSn, at 1.7 and 2.6 times the measured."}, "notes": ["BoltzTraP2 interpolated the bands from 252 irreducible k-points. The sums over the Fermi surface are at 300 K, without spin–orbit coupling. The plasma frequency is Drude's, unscreened. All electrons are taken to have one mean free path λ, which isn't calculated. Correlations that make electrons heavier are left out."], "structure": {"origin_choice": 2, "cell": {"a": 4.367, "c": 10.48}, "sites": [["La", "2c", 0.25, 0.25, 0.253], ["Cu", "2a", 0.75, 0.25, 0], ["Cu", "2c", 0.25, 0.25, 0.6174], ["Al", "2b", 0.75, 0.25, 0.5], ["Sn", "2c", 0.25, 0.25, 0.8644]], "relaxed_in": "r²SCAN", "starting_structure": "a calculated one from the Open Quantum Materials Database"}, "values": {"plasma_frequency_eV": 4.73, "rms_fermi_velocity_1e5_m_per_s": 6.56, "resistivity_times_mean_free_path_1e-16_ohm_m2": 15.4, "lowest_plasma_frequency_eV": 4.17, "highest_plasma_frequency_eV": 4.98, "resistivity_times_mean_free_path_along_best_axis_1e-16_ohm_m2": 13.6, "resistivity_times_mean_free_path_along_worst_axis_1e-16_ohm_m2": 21.0}, "ground_state": {"method": "r²SCAN", "program": "dft", "energy_above_hull_meV_per_atom": 41, "magnetic_order": "none"}, "notes_on_the_results": {"notes": ["The plasma frequency is 4.98 eV in the ab plane and 4.17 along c, with a root mean square of 4.73. On their own k-mesh, these sums have 0.40 states per eV and atom at the Fermi level.", "The resistivity times λ is 13.6 × 10⁻¹⁶ Ω m² in the ab plane and 21.0 along c, with a harmonic mean of 15.4."]}, "run_times": {"this_property": ["r²SCAN single point with band energies (10 atoms, 256 k-points, bands at 50 k-points): 12 s on 4 vCPUs (AMD EPYC).", "r²SCAN single point with band energies, 4 runs (10 atoms, 256 k-points): from 10 s (bands at 115 k-points) to 16 s (bands at 320 k-points) on 16 vCPUs (AMD EPYC), summing to 54 s.", "BoltzTraP2, band interpolation and Boltzmann transport, 3 runs (10 atoms, 5 bands): from 5 s (115 irreducible k-points) to 7 s (252 irreducible k-points) on 4 vCPUs (AMD EPYC), summing to 19 s.", "Together these used 16 vCPU-minutes."]}}